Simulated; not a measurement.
{"formula": "NiPd3Sn2", "space_group": "Ibam", "property": "plasma frequency and Fermi velocity", "method": {"name": "r²SCAN", "program": "The DFT code and BoltzTraP2 26.3.1", "known_error": "In our tests on 28 metals, its plasma frequencies missed the measured ones by 13% in the median and were mostly too high, most of all in the magnets Fe and FeSn, at 1.7 and 2.6 times the measured."}, "notes": ["BoltzTraP2 interpolated the bands from 9151 irreducible k-points. The sums over the Fermi surface are at 300 K, without spin–orbit coupling. The plasma frequency is Drude's, unscreened. All electrons are taken to have one mean free path λ, which isn't calculated. Correlations that make electrons heavier are left out."], "structure": {"cell": {"a": 5.465, "b": 13.416, "c": 5.488}, "sites": [["Ni", "4a", 0, 0, 0.25], ["Pd", "4b", 0.5, 0, 0.25], ["Pd", "8j", 0.24, 0.3275, 0], ["Sn", "8j", 0.2303, 0.1313, 0]], "relaxed_in": "r²SCAN", "starting_structure": "a calculated one from the Alexandria database"}, "values": {"plasma_frequency_eV": 2.83, "rms_fermi_velocity_1e5_m_per_s": 4.76, "resistivity_times_mean_free_path_1e-16_ohm_m2": 32.7, "lowest_plasma_frequency_eV": 2.39, "highest_plasma_frequency_eV": 3.13, "resistivity_times_mean_free_path_along_best_axis_1e-16_ohm_m2": 26.9, "resistivity_times_mean_free_path_along_worst_axis_1e-16_ohm_m2": 43.3}, "ground_state": {"method": "r²SCAN", "program": "dft", "energy_above_hull_meV_per_atom": 61, "magnetic_order": "none"}, "notes_on_the_results": {"notes": ["The plasma frequency is 3.13 eV along c, 2.93 along a and 2.39 along b, with a root mean square of 2.83. On their own k-mesh, these sums have 0.23 states per eV and atom at the Fermi level.", "The resistivity times λ is 26.9 × 10⁻¹⁶ Ω m² along c, 31.8 along a and 43.3 along b, with a harmonic mean of 32.7."]}, "run_times": {"this_property": ["r²SCAN single point with band energies, 25 runs (12 atoms, 200 k-points): from 13 s (bands at 320 k-points) to 1.9 min (bands at 815 k-points) on 16 vCPUs, summing to 17 min.", "BoltzTraP2, band interpolation and Boltzmann transport, 4 runs (12 atoms, 8 bands): from 5 s (77 irreducible k-points) to 9 s (1,163 irreducible k-points) on 4 vCPUs (AMD EPYC), summing to 25 s.", "BoltzTraP2, band interpolation and Boltzmann transport, 2 runs (12 atoms, 8 bands): 49 s (3,263 irreducible k-points) and 5.3 min (9,151 irreducible k-points) on 32 vCPUs (AMD EPYC).", "Together these used 8.0 vCPU-hours."]}}